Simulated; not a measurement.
{"formula": "Ag3FeF8", "space_group": "P1", "property": "refractive index and optical absorption", "method": {"name": "r²SCAN+U by independent particles, moved to HSE06's gap, without excitons, local fields, phonons or spin–orbit coupling", "program": "dft", "known_error": "We have no test on magnets, and in our tests on 54 other crystals with direct gaps over 1.2 eV, it missed the refractive index measured below the gap by 3% on average."}, "notes": ["Those differ slightly, which adds to the error of any difference between the runs, and can by itself fail a check.", "HSE06 can hold up moments and open a false gap in a compound that is really a metal, as many with one d electron or a mixed valence are.", "The onsets share the error of HSE06's gap. In our tests on 44 magnetic insulators of 3d metals, HSE06 missed the measured gap, mostly an edge of absorption, by 0.7 eV on average, and was usually too wide.", "The remaining notes are on the crystal's structure and ground state.", "r²SCAN+U can choose the wrong magnetic order, or give one to a crystal that really has none."], "caution": "Some of these results are doubtful; see the notes after them.", "structure": {"cell": {"a": 5.53, "b": 6.031, "c": 6.608, "alpha": 88.99, "beta": 88.49, "gamma": 63.61}, "sites": [["Ag", "1a", 0, 0, 0], ["Ag", "1a", 0.003, 0.5035, 0.7451], ["Ag", "1a", 0.4952, 0.5017, 0.249], ["Fe", "1a", 0.9907, 0.0208, 0.4945], ["F", "1a", 0.1893, 0.6534, 0.4885], ["F", "1a", 0.2036, 0.6107, 0.0086], ["F", "1a", 0.2179, 0.0035, 0.2579], ["F", "1a", 0.2178, 0.0691, 0.6812], ["F", "1a", 0.7247, 0.0382, 0.3136], ["F", "1a", 0.7915, 0.3921, 0.0033], ["F", "1a", 0.7941, 0.3898, 0.4868], ["F", "1a", 0.8051, 0.9677, 0.7354]], "relaxed_in": "r²SCAN+U (U = 2.5 eV on Fe)", "starting_structure": "a calculated one from the Alexandria database"}, "values": {"refractive_index_at_long_wavelengths": 2.48, "electronic_permittivity": 6.14, "refractive_index_at_589_nm": 0.99, "refractive_index_at_589_nm_by_polarisation": {"nearly perpendicular to the ab plane": 0.53, "at 8° from a": 0.86, "nearly perpendicular to the ac plane": 1.6}, "birefringence_at_long_wavelengths": 1.126, "birefringence_at_589_nm": 1.07, "abbe_number": null, "onset_of_direct_absorption_at_1_per_μm_eV": 1.07, "onset_above_band_gap_eV": 0.18, "onset_of_direct_absorption_at_10_per_μm_eV": 1.09, "direct_absorption_at_589_nm_per_μm": 9.6, "efficiency_of_an_ideal_solar_cell_0.5_μm_thick_by_direct_absorption_percent": 24.9}, "ground_state": {"method": "r²SCAN+U", "program": "dft", "energy_above_hull_meV_per_atom": 71, "magnetic_order": "antiferromagnetic", "kind_of_order_is_decided_in_this_method": false}, "notes_on_the_results": {"notes": ["Every transition is moved up by 0.67 eV, which makes the least direct gap 1.07 eV, as in HSE06. The band gap in HSE06 is 0.90 eV, and without phonons nothing is absorbed between the two.", "The transition across r²SCAN+U's least direct gap is weak: its Kane energy 2|p|²/m is 0.09 eV, as a mean over polarisations. No transition at that point up to 3.0 eV higher has a mean Kane energy of 1 eV. But absorption is strong just above that gap, so the transition across the least direct gap doesn't describe the edge.", "The polarisations' onsets lie close together: their spread, from where one reaches 1 per μm to where all do, is 0.05 eV.", "Up to 8 eV, the mean ε₂, smoothed, has 5 peaks, of which the lowest in energy and the most prominent are 16 at 1.2 eV, 0.67 at 3.2 eV, 1.7 at 4.7 eV and 1.5 at 5.4 eV.", "Light of 589 nm lies above the direct gap, so the index there is the real part of a complex one, which we haven't tested and which can change fast with the wavelength. The mean index rises by 0.4034 from 656 to 486 nm, for an Abbe number of -0.0, which doesn't count, since the crystal absorbs at or near those wavelengths.", "Sunlight (AM1.5G) offers 52.1 mA/cm² above the band gap of 0.90 eV, of which a film 500 nm thick on a mirror, with no reflection at its front, absorbs 44.6 by direct transitions. With only the radiative loss of a perfect absorber with that gap, a film's efficiency would be 24.9%. That is as uncertain as the absorption near the edge.", "The shift exceeds the gap that it corrects, so the strength of the absorption near the edge is uncertain. Where that absorption is strong, the index is uncertain too, even at long wavelengths. In a magnet one shift for all transitions is crude, and those within an ion's own shell, which colour many such crystals, are missing.", "The remaining notes are on the crystal's structure and ground state.", "The crystal's relaxation began in space group C222 with 12 atoms in the primitive cell, and didn't keep that symmetry.", "The magnetic order is undecided, since the lowest states are too close to rank with confidence.", "The crystal has moments on Ag, which has no U, and in our tests on such compounds so narrow a gap in r²SCAN+U was typically a seventh of HSE06's."]}, "run_times": {"this_property": ["HSE06 single point with band energies (24 atoms, 24 k-points, bands at 6 k-points, spin-polarised): 3.1 min on 16 vCPUs (AMD EPYC).", "PBEsol+U single point, 2 runs (24 atoms, 8 k-points, spin-polarised): 14 to 15 s each on 4 vCPUs (AMD EPYC).", "PBEsol+U search for the lowest filling of the orbitals (24 atoms, 8 k-points, spin-polarised, light settings): 66 s on 4 vCPUs (AMD EPYC).", "HSE06 single point with band energies (24 atoms, 24 k-points, bands at 6 k-points, spin-polarised): 16 min on 16 vCPUs (AMD EPYC).", "r²SCAN+U single point with independent-particle optics, 2 runs (24 atoms, 240 k-points, spin-polarised): 9.7 min (1 k-point for the optics, 39 empty bands) and 2.5 h (91 empty bands) on 16 vCPUs (AMD EPYC).", "Together these used 48 vCPU-hours."]}}